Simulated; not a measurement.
{"what": "The passage of one Zn atom through monolayer 1T-HfS₂ with one S vacancy in the upper face.", "series": ["Metals through monolayer 1T-HfS₂ with one S vacancy in the upper face (the metal changes)", "Zn through openings in monolayer 1T-HfS₂ (the opening changes)", "Zn through sheets with one chalcogen vacancy in the upper face (the sheet changes)"], "method": "Plane-wave PAW DFT in our DFT code, with a smooth cutoff about 360 eV, Gaussian smearing of 0.01 eV, a dipole correction and a search for lower electronic states at each minimum and top. Structures, and every value that names no other method, are from r²SCAN+rVV10 on Γ alone, at its own lattice constant. The values of HSE06+rVV10, rev-vdW-DF2, RPBE are single points at those structures, and not their own minima or saddles. HSE06's rVV10 has our DFT code's own fitted damping. RPBE has no dispersion. Each value under energies includes the change that r²SCAN+rVV10 gave on a Γ-centred 3×3 k-mesh. The periodic cell is neutral, with one guest, and the sheet free-standing, with no substrate, metal film or field. Energies are static, with no zero-point or thermal terms, and with collinear spin and no spin–orbit coupling.", "search": "The learned potential PET-MAD-S 1.6 proposed the structures: it dropped the atom on up to ten spots of each face (or of one, where they're alike) and put it at 16 random places in the sheet, all within 2.7 Å of the defect's middle, and relaxed 14 ways through, of which 1 had its minima relaxed in DFT. The minima and tops given here were then relaxed in r²SCAN+rVV10, with every atom free and the cell fixed, the tops by a climbing elastic band. The atom was also dropped into the widest channel in r²SCAN+rVV10 itself. The path is the lowest over all those hops, which may be joined through copies by symmetry. Hops that looked far lower than the highest weren't climbed. No path was tried on which the atom stays behind in place of one of the sheet's, so a lower route may exist.", "lab_check": "The barriers are unchecked, as we found no measured one for a metal's passage through a known opening. Against related measurements, mostly on supported sheets or bulk crystals, r²SCAN+rVV10 missed two of our marks. Taking a top under the free atom's energy plus 0.3 eV as passable, it gave 4 of 5 reported outcomes (3 of them inferred with DFT's help), but not the only one that was blocked, Au at bilayer silica. For K on graphene it gave a binding 46% (0.46 eV) stronger, and a height just over 7% lower, than those on graphite, against marks of 25% and 7%. It met our marks on 6 bond lengths in graphene's holes (1.2% off on average; 4 are EXAFS fits of N-doped carbon powders) and on adatoms' sites and magnetism (5 of 6 right, but not Co's site).", "known_errors": "The search can miss a lower path or minimum. A second one, with other random starts and twice the effort, moved 5 of 58 random cases' barriers by over 0.1 eV: one down by 0.4 eV (53%), and four up by 8 to 14%. Another learned potential led DFT to a barrier over 0.1 eV lower in 2 of 27 (by 4 to 5%), and to such a deeper minimum in 1 of 28 (by 7% of its binding). Cells about twice as large moved 10 barriers by 0.05 eV on average (1.5% of their mean, but 45% of the smallest), and their binding energies by up to 7%, though the cases that depend most on the k-mesh weren't among them. In 4 cases VASP, on the same structures, differed by up to 0.02 eV in the barrier (at most 8%) and up to 0.13 eV in the binding energy (29% of that one).", "definitions": "A minimum counts if the guest has pulled none of the sheet's atoms from its place and lies within 3.5 Å of the defect's axis, or else only where no other was found. A landing is the lowest such one that an atom dropped from that side relaxed into, which can lie within the sheet, or at which the proposed paths stopped at over 1.9 Å from the middle on that side, if the way from there has the same top. A barrier is the path's top over that landing, so it leaves out the energy to get away again afterwards. The binding energy is the free atom's and the empty sheet's, less that of the deepest minimum that counts, which needn't lie on the path. A height is over the sheet's middle plane, as that lies about the atom. The solid metal is hcp Zn.", "empty_sheet": {"cell": "Hf16S31", "unstrained_lattice_constant_A": 3.633, "faces_are_alike": false, "widest_straight_channel_radius_to_the_nuclei_A": 2.03, "cell_moment_muB": {"r²SCAN+rVV10": 0.0, "HSE06+rVV10": 0.0, "rev-vdW-DF2": 0.0, "RPBE": 0.0}, "highest_filled_and_lowest_empty_level_from_the_upper_vacuum_eV": {"r²SCAN+rVV10": [-5.13, -4.97], "HSE06+rVV10": [-5.17, -4.81]}, "about": "This is the lowest form that was found from starts near the plain cut. One whose atoms have hopped to other sites could be lower.", "largest_move_as_the_opening_relaxed_A": 0.41}, "free_atom_moment_muB": {"r²SCAN+rVV10": 0.0, "HSE06+rVV10": 0.0, "rev-vdW-DF2": 0.0, "RPBE": 0.0}, "energies": {"barrier_from_above_eV": {"r²SCAN+rVV10": 1.79, "HSE06+rVV10": 2.09, "rev-vdW-DF2": 2.07, "RPBE": 2.27}, "barrier_from_below_eV": {"r²SCAN+rVV10": 0.8, "HSE06+rVV10": 1.11, "rev-vdW-DF2": 1.27, "RPBE": 1.71}, "binding_energy_eV": {"r²SCAN+rVV10": 1.14, "HSE06+rVV10": 1.16, "rev-vdW-DF2": 0.94, "RPBE": 0.46}, "top_over_the_free_atom_eV": {"r²SCAN+rVV10": 0.65, "HSE06+rVV10": 0.93, "rev-vdW-DF2": 1.14, "RPBE": 1.81}, "deepest_minimum_over_the_solid_metal_eV": {"r²SCAN+rVV10": 0.54}, "top_over_the_solid_metal_eV": {"r²SCAN+rVV10": 2.34}, "deepest_minimum_over_an_adatom_on_the_perfect_sheet_eV": {"r²SCAN+rVV10": -0.96, "HSE06+rVV10": -0.97, "rev-vdW-DF2": -0.79, "RPBE": -0.61}, "top_over_an_adatom_on_the_perfect_sheet_eV": {"r²SCAN+rVV10": 0.83, "HSE06+rVV10": 1.13, "rev-vdW-DF2": 1.29, "RPBE": 1.66}}, "agreement": {"barrier_from_above": "The 4 functionals span 0.48 eV (27% of r²SCAN+rVV10's value), and agree on the sign.", "binding_energy": "The 4 functionals span 0.70 eV (61% of r²SCAN+rVV10's value), and agree on the sign.", "top_over_the_free_atom": "The 4 functionals span 1.16 eV (178% of r²SCAN+rVV10's value), and agree on the sign."}, "rates": {"about": "log₁₀ of the passages a second of an atom at the upper landing, by Arrhenius's law with an assumed, and not calculated, attempt frequency of 10¹³ per second. It leaves out getting away on the far side, and the atom's leaving by easier ways.", "at_100_C": {"r²SCAN+rVV10": -11.2, "HSE06+rVV10": -15.2, "rev-vdW-DF2": -15.0, "RPBE": -17.7, "spread_in_decades": 6.5}, "at_400_C": {"r²SCAN+rVV10": -0.4, "HSE06+rVV10": -2.6, "rev-vdW-DF2": -2.5, "RPBE": -4.0, "spread_in_decades": 3.6}}, "landing_from_above": {"height_A": 1.77, "nearest_neighbours_A": {"Hf": [3.02, 3.02, 3.03]}, "guest_hirshfeld_moment_muB": 0.0, "guest_bader_charge_e": 0.08, "largest_move_of_a_sheet_atom_A": 0.1, "cell_moment_muB": {"r²SCAN+rVV10": 0.0, "HSE06+rVV10": 0.0, "rev-vdW-DF2": 0.0, "RPBE": 0.0}, "highest_filled_and_lowest_empty_level_from_the_upper_vacuum_eV": {"r²SCAN+rVV10": [-4.89, -4.79], "HSE06+rVV10": [-4.91, -4.62]}}, "landing_from_below": {"height_A": -4.24, "nearest_neighbours_A": {"S": [3.56, 3.56, 3.56]}, "guest_hirshfeld_moment_muB": 0.0, "guest_bader_charge_e": 0.04, "largest_move_of_a_sheet_atom_A": 0.02, "cell_moment_muB": {"r²SCAN+rVV10": 0.0, "HSE06+rVV10": 0.0, "rev-vdW-DF2": 0.0, "RPBE": 0.0}, "highest_filled_and_lowest_empty_level_from_the_upper_vacuum_eV": {"r²SCAN+rVV10": [-5.13, -4.97], "HSE06+rVV10": [-5.16, -4.81]}}, "top_of_the_path": {"height_A": -0.34, "nearest_neighbours_A": {"S": [2.37, 2.37, 2.37], "Hf": [2.53, 2.53, 2.53]}, "guest_hirshfeld_moment_muB": 0.0, "guest_bader_charge_e": -0.07, "largest_move_of_a_sheet_atom_A": 0.19, "cell_moment_muB": {"r²SCAN+rVV10": 0.0, "HSE06+rVV10": 0.0, "rev-vdW-DF2": 0.0, "RPBE": 0.0}, "highest_filled_and_lowest_empty_level_from_the_upper_vacuum_eV": {"r²SCAN+rVV10": [-5.25, -5.05], "HSE06+rVV10": [-5.29, -4.9]}, "energy_of_bending_the_sheet_alone_eV": 0.92}, "path": {"about": "From above to below, in r²SCAN+rVV10, without the finer mesh. Energies count from the landing from above, and the images' include the smearing's entropy.", "steps": [{"minimum_eV": 0.0, "height_A": 1.77, "nearest_neighbours_A": {"Hf": [3.02, 3.02, 3.03]}}, {"hop": "climbed", "top_eV": 1.82, "images_height_A": [1.77, 1.09, 0.19, -0.34, -1.19, -1.95, -2.88, -3.4, -4.24], "images_eV": [0.0, 0.51, 1.64, 1.82, 1.64, 1.62, 1.49, 1.23, 1.06], "images_cell_moment_muB": [0.0, 0.0, 0.0, 0.0, 2.0, 2.0, 2.0, 0.0, 0.0]}, {"minimum_eV": 1.06, "height_A": -4.24, "nearest_neighbours_A": {"S": [3.56, 3.56, 3.56]}}], "crosses_this_far_from_the_axis_A": 0.0}, "structures": {"about": "Cartesian positions in Å, from r²SCAN+rVV10, of the guest and of 24 of the sheet's atoms about its way.", "cell": [[14.533, 0.0, 0.0], [-7.267, 12.586, 0.0], [0.0, 0.0, 17.0]], "empty": ["Hf -2.09 1.21 -0.27", "S -1.76 -1.01 -1.39", "S -1.82 3.06 1.38", "S -3.79 2.19 -1.58", "Hf 0.00 -2.41 -0.27", "S 1.74 -3.10 1.38", "S 0.00 -4.37 -1.58", "Hf 2.09 1.21 -0.27", "S 3.56 0.04 1.38", "S 1.76 -1.01 -1.39", "Hf 0.00 4.20 0.01", "S 1.82 3.06 1.38", "S 0.00 2.03 -1.39", "S -1.83 5.25 -1.41", "Hf 3.64 -2.10 0.01", "S 3.63 -4.21 -1.41", "S 5.46 -1.04 -1.41", "S 3.79 2.19 -1.58", "S 1.83 5.25 -1.41", "S -3.56 0.04 1.38", "S -5.46 -1.04 -1.41", "Hf -3.64 -2.10 0.01", "S -1.74 -3.10 1.38", "S -3.63 -4.21 -1.41"], "landing_from_above": ["Zn 0.00 -0.01 1.65", "Hf -2.02 1.16 -0.28", "S -1.81 -1.04 -1.48", "S -1.79 3.04 1.38", "S -3.77 2.18 -1.55", "Hf 0.00 -2.33 -0.28", "S 1.73 -3.07 1.38", "S 0.00 -4.35 -1.55", "Hf 2.02 1.16 -0.27", "S 3.53 0.03 1.38", "S 1.81 -1.04 -1.48", "Hf 0.00 4.21 -0.03", "S 1.79 3.04 1.39", "S 0.00 2.08 -1.47", "S -1.84 5.25 -1.41", "Hf 3.65 -2.11 -0.03", "S 3.62 -4.22 -1.41", "S 5.46 -1.03 -1.41", "S 3.77 2.18 -1.55", "S 1.84 5.25 -1.41", "S -3.53 0.03 1.38", "S -5.46 -1.03 -1.41", "Hf -3.65 -2.11 -0.03", "S -1.73 -3.07 1.38", "S -3.63 -4.22 -1.41"], "landing_from_below": ["Zn 0.00 0.00 -4.32", "Hf -2.09 1.21 -0.25", "S -1.75 -1.01 -1.39", "S -1.82 3.06 1.38", "S -3.78 2.18 -1.58", "Hf 0.00 -2.41 -0.25", "S 1.74 -3.11 1.38", "S 0.00 -4.37 -1.58", "Hf 2.09 1.21 -0.25", "S 3.56 0.04 1.38", "S 1.75 -1.01 -1.39", "Hf 0.00 4.20 0.01", "S 1.82 3.06 1.38", "S 0.00 2.02 -1.39", "S -1.83 5.25 -1.41", "Hf 3.64 -2.10 0.01", "S 3.63 -4.20 -1.41", "S 5.46 -1.04 -1.41", "S 3.78 2.18 -1.58", "S 1.82 5.25 -1.41", "S -3.56 0.04 1.38", "S -5.46 -1.04 -1.41", "Hf -3.64 -2.10 0.01", "S -1.75 -3.11 1.38", "S -3.63 -4.20 -1.41"], "top_of_the_path": ["Zn 0.00 0.00 -0.40", "Hf -2.17 1.25 -0.10", "S -1.83 -1.06 -1.49", "S -1.82 3.14 1.42", "S -3.80 2.20 -1.55", "Hf 0.00 -2.51 -0.10", "S 1.81 -3.14 1.42", "S 0.00 -4.39 -1.55", "Hf 2.17 1.25 -0.10", "S 3.62 0.00 1.42", "S 1.83 -1.06 -1.49", "Hf 0.00 4.22 -0.03", "S 1.82 3.14 1.42", "S 0.00 2.11 -1.49", "S -1.84 5.25 -1.43", "Hf 3.66 -2.11 -0.03", "S 3.63 -4.22 -1.43", "S 5.47 -1.03 -1.43", "S 3.80 2.20 -1.55", "S 1.84 5.25 -1.43", "S -3.62 0.00 1.41", "S -5.47 -1.03 -1.43", "Hf -3.66 -2.11 -0.03", "S -1.81 -3.14 1.41", "S -3.63 -4.22 -1.43"]}, "run_times": ["relaxation with r²SCAN+rVV10 in our DFT code (3 atoms): 8 s on 8 vCPUs (AMD EPYC).", "starting structures, relaxed by the learned potential PET-MAD-S 1.6 (47 atoms): 39 s on 4 vCPUs (AMD EPYC).", "r²SCAN+rVV10 relaxations in our DFT code, with searches for lower electronic states, 21 runs (47 to 48 atoms): 51 to 977 s each on 16 vCPUs (AMD EPYC, Intel Xeon).", "a search for resting places and paths, by the learned potential PET-MAD-S 1.6 (48 atoms): 394 s on 8 vCPUs (Intel Xeon).", "r²SCAN+rVV10 climbing elastic band in our DFT code, with a search for lower electronic states at its top, 2 runs (48 atoms): 606 to 5,868 s each on 16 vCPUs (AMD EPYC, Intel Xeon).", "single points in our DFT code, with searches for lower electronic states, by r²SCAN+rVV10, rev-vdW-DF2, RPBE, 5 runs (1 to 48 atoms): 23 to 1,190 s each on 16 vCPUs (AMD EPYC, Intel Xeon).", "HSE06+rVV10 single point in our DFT code, started from r²SCAN+rVV10's, with searches for lower electronic states, 3 runs (48 atoms): 31 to 51 s each on one H100.", "single points in our DFT code, with searches for lower electronic states, by r²SCAN+rVV10 (47 atoms): 64 s on 16 vCPUs (AMD EPYC).", "HSE06+rVV10 single point in our DFT code, started from r²SCAN+rVV10's, with searches for lower electronic states, 2 runs (1 to 47 atoms): 18 to 39 s each on one H200.", "r²SCAN+rVV10 relaxation of the solid metal in our DFT code (2 atoms): 17 s on 8 vCPUs (AMD EPYC)."]}